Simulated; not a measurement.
{"formula": "BaSr2Al2", "space_group": "Cmc2_1", "property": "plasma frequency and Fermi velocity", "method": {"name": "r²SCAN+rVV10", "program": "The DFT code and BoltzTraP2 26.3.1", "known_error": "In our tests on 28 metals, its plasma frequencies missed the measured ones by 13% in the median and were mostly too high, most of all in the magnets Fe and FeSn, at 1.7 and 2.6 times the measured."}, "notes": ["BoltzTraP2 interpolated the bands from 575 irreducible k-points. The sums over the Fermi surface are at 300 K, without spin–orbit coupling. The plasma frequency is Drude's, unscreened. All electrons are taken to have one mean free path λ, which isn't calculated. Correlations that make electrons heavier are left out.", "These are the figures of the magnetic order that is given, and can change much with that order."], "caution": "The crystal's structure or ground state is in some doubt; see the notes after the results.", "values": {"plasma_frequency_eV": 1.17, "rms_fermi_velocity_1e5_m_per_s": 1.57, "resistivity_times_mean_free_path_1e-16_ohm_m2": 63.8, "lowest_plasma_frequency_eV": 0.67, "highest_plasma_frequency_eV": 1.74, "resistivity_times_mean_free_path_along_best_axis_1e-16_ohm_m2": 33.1, "resistivity_times_mean_free_path_along_worst_axis_1e-16_ohm_m2": 137}, "structure": {"cell": {"a": 4.564, "b": 25.977, "c": 6.756}, "sites": [["Ba", "4a", 0, 0.1004, 0], ["Sr", "4a", 0, 0.2731, 0.2577], ["Sr", "4a", 0, 0.4446, 0.9972], ["Al", "4a", 0, 0.1541, 0.4827], ["Al", "4a", 0, 0.3273, 0.7841]], "relaxed_in": "r²SCAN+rVV10", "starting_structure": "a calculated one from the Alexandria database"}, "ground_state": {"method": "r²SCAN+rVV10", "program": "dft", "energy_above_hull_meV_per_atom": null, "magnetic_order": "antiferromagnetic"}, "notes_on_the_results": {"notes": ["The plasma frequency is 1.74 eV along a, 0.80 along c and 0.67 along b, with a root mean square of 1.17. On their own k-mesh, these sums have 0.85 states per eV and atom at the Fermi level.", "The resistivity times λ is 33.1 × 10⁻¹⁶ Ω m² along a, 105 along c and 137 along b, with a harmonic mean of 63.8.", "The remaining notes are on the crystal's structure and ground state.", "The spin density's absolute value adds up to 1.29 μB per formula unit, and the moments within atomic spheres, without their signs, to 0.10. Before it's relaxed, this state lies 9.1 meV per atom below the one without spin. Another pattern of the spins is too close in energy to rank, so the pattern is in doubt, and with it the bands near the Fermi level. DFT often gives a metal weak moments that the real one lacks, so this one's may not be real.", "The lowest ferrimagnetic state lies 2.5 meV per atom above this one, with the full k-points and before either is relaxed.", "In its magnetic order, a distortion shifts atoms by up to 0.01 Å, which is averaged out in the structure that is given.", "The energy above the hull has no value, since the competing phases weren't searched for spins that no one atom holds, which could lower them too. The crystal's state without spin lies at least 61 meV per atom above the hull, by our list of measured and predicted phases in the same method, and perhaps much more."]}, "run_times": {"this_property": ["r²SCAN+rVV10 single point with band energies, 7 runs (20 atoms, 144 k-points, spin-polarised): from 2.7 min (bands at 36 k-points) to 9.7 min (bands at 575 k-points) on 16 vCPUs (Intel Xeon), summing to 42 min.", "BoltzTraP2, band interpolation and Boltzmann transport, 4 runs (20 atoms): from 3 s (26 bands, 80 irreducible k-points) to 10 s (26 bands, 575 irreducible k-points) on 4 vCPUs, summing to 23 s.", "Together these used 11 vCPU-hours."]}}